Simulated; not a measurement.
{"formula": "YCo2Ga", "space_group": "Pmma", "property": "magnetic ground state among collinear orders", "method": {"name": "r²SCAN", "program": "dft", "known_error": "On metals of V to Ni other than oxides and halides in our tests, it told rightly whether a magnet has a net moment or is an antiferromagnet in 82 of 96, made strong magnets' net moments 14% too large on average, and gave moments to 13 of 22 that have no magnetic order. Its competing phases and elements may have used any of our builds. Put on one zero, their energies agreed within 0.13 meV per atom in nine of ten, but about one magnetic run in fifty ended in another state."}, "notes": ["The moments are spins alone, and a site's is that within a sphere whose radius is about 0.4 of its atom's shortest bond.", "A label such as Co1 counts that element's sites, in the structure's order.", "r²SCAN puts the magnetic metals Cr, Fe and Co too low in energy beside many of their compounds, so one that has been made can seem unstable, most of all where that element is among its competing phases.", "Plain r²SCAN's moments in the antiferromagnetic metals that we tested were about right where the measured ones are large, but 1 to 2 μB too high where those are about 2 μB or less. Plain r²SCAN also gives moments, small or large, to many metals that have no magnetic order."], "caution": "Some of these results are doubtful; see the notes after them.", "values": {"magnetic_order": "antiferromagnetic", "kind_of_order_is_decided_in_this_method": false, "net_moment_μB_per_formula_unit": 0.0, "site_moments_μB": {"Y": [0.1, -0.1], "Co1": [1.9, -1.9], "Co2": [1.68, -1.68]}, "list_of_orders": [{"order": "the ground state's order (spins opposed in none of the Co1–Co2 pairs at 2.42 Å, none of the Co2–Co2 pairs at 2.79 Å and all at 5.99 Å)", "energy_meV_per_magnetic_atom": -0.7}, {"order": "parallel spins", "energy_meV_per_magnetic_atom": 0}, {"order": "spins opposed in 1/4 of the Co1–Co2 pairs at 2.42 Å, half of the Co2–Co2 pairs at 2.79 Å and half at 5.99 Å", "energy_meV_per_magnetic_atom": 111}, {"order": "spins opposed in all of the Co1–Co2 pairs at 2.42 Å, none of the Co2–Co2 pairs at 2.79 Å and none at 5.99 Å (1.2 μB on Co)", "energy_meV_per_magnetic_atom": 264}]}, "structure": {"cell": {"a": 4.871, "b": 3.952, "c": 6.854}, "sites": [["Y", "2e", 0.25, 0, 0.3148], ["Co", "2b", 0, 0.5, 0], ["Co", "2e", 0.25, 0, 0.9027], ["Ga", "2f", 0.25, 0.5, 0.6659]], "relaxed_in": "r²SCAN", "starting_structure": "a calculated one from the Alexandria database"}, "ground_state": {"method": "r²SCAN", "program": "dft", "energy_above_hull_meV_per_atom": 38}, "notes_on_the_results": {"notes": ["By their coarse meshes of k-points, the list's energies can be several meV off.", "The magnetic order is undecided, since the lowest states are too close to rank with confidence. One of them has a net moment of 3.2 μB per formula unit, and the values are for another. Spins are parallel out to 4.87 Å, and opposed in all of the Co2–Co2 pairs at 6.03 Å and in none of the Co1–Co2 pairs at 6.09 Å.", "This is the lowest state found from 20 collinear starts. The list's distances and energies, per Co, are from rougher runs with fewer k-points, on the structure relaxed from parallel spins. With the two compared states relaxed and with the full k-points, this state lies 0.9 meV per Co below parallel spins. The list leaves out further states, from +124 up."]}}